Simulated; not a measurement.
{"formula": "K3Ag3As2", "space_group": "R-3m", "property": "Seebeck coefficient against doping and temperature", "of": {"carriers": "holes"}, "method": {"name": "Boltzmann equation at a constant relaxation time, on r²SCAN's bands with spin–orbit coupling and without rVV10", "program": "The DFT code and BoltzTraP2 26.3.1", "known_error": "In our only tests with gaps over 1 eV in r²SCAN, on three oxides and TiCoSb, whose gaps reach 2.2 eV, it fell short of all 14 measured coefficients, typically by a third."}, "notes": ["Each mass is that of one parabolic band with as many holes and the same conductivity or Seebeck coefficient.", "The values without an axis are for grains of all orientations side by side.", "While one sign of carrier conducts, the coefficient depends on how the relaxation time changes with energy, and not on its length. The second set of values has scattering in proportion to the density of states, which in doped crystals missed measurements by more, nearly always falling short, and sometimes had the wrong sign.", "Doping only moves the Fermi level in the static crystal's bands, which is crude at 10²¹ per cm³. Phonon drag and polarons are left out, and whether the crystal can be so doped or so heated isn't calculated.", "The remaining notes are on the crystal's structure and ground state.", "The gap in r²SCAN+rVV10 is typically 20 to 30% too narrow, by our tests."], "structure": {"cell": {"a": 5.909, "c": 21.313}, "sites": [["K", "3a", 0, 0, 0], ["K", "6c", 0, 0, 0.4089], ["Ag", "9d", 0.5, 0, 0.5], ["As", "6c", 0, 0, 0.2557]], "relaxed_in": "r²SCAN+rVV10", "starting_structure": "a measured one from the Crystallography Open Database"}, "values": {"net_doping_per_cm3": [1e+18, 1e+19, 1e+20, 1e+21], "seebeck_coefficient_microvolt_per_K": {"300 K": [463, 273, 133, 69], "600 K": [618, 422, 245, 126], "900 K": [704, 514, 324, 165]}, "seebeck_coefficient_with_scattering_by_density_of_states_microvolt_per_K": {"300 K": [380, 190, 51, -7], "600 K": [499, 303, 128, 21], "900 K": [558, 385, 196, 54]}, "seebeck_coefficient_by_axis_microvolt_per_K": {"a": {"300 K": [458, 268, 130, 58], "600 K": [608, 413, 236, 110], "900 K": [687, 499, 308, 148]}, "c": {"300 K": [485, 294, 142, 103], "600 K": [651, 455, 278, 166], "900 K": [754, 558, 367, 202]}}, "conductivity_over_relaxation_time_1e18_per_ohm_m_s": {"300 K": [0.033, 0.32, 2.6, 19], "600 K": [0.025, 0.24, 2.3, 18], "900 K": [0.019, 0.19, 1.8, 15]}, "conductivity_over_relaxation_time_by_axis_1e18_per_ohm_m_s": {"a": {"300 K": [0.041, 0.39, 3.1, 22], "600 K": [0.029, 0.29, 2.6, 19], "900 K": [0.021, 0.21, 2.0, 16]}, "c": {"300 K": [0.018, 0.18, 1.6, 14], "600 K": [0.016, 0.16, 1.6, 15], "900 K": [0.015, 0.15, 1.5, 14]}}, "undoped_seebeck_coefficient_microvolt_per_K": {"600 K": -650, "900 K": -496}, "undoped_seebeck_coefficient_with_scattering_by_density_of_states_microvolt_per_K": {"600 K": -945, "900 K": -665}, "undoped_seebeck_coefficient_by_axis_microvolt_per_K": {"a": {"600 K": -732, "900 K": -564}, "c": {"600 K": 234, "900 K": 100}}, "undoped_conductivity_over_relaxation_time_1e18_per_ohm_m_s": {"600 K": 2.4e-05, "900 K": 0.003}, "undoped_conductivity_over_relaxation_time_by_axis_1e18_per_ohm_m_s": {"a": {"600 K": 3.3e-05, "900 K": 0.0041}, "c": {"600 K": 6.3e-06, "900 K": 0.00093}}, "undoped_carriers_of_each_sign_per_cm3": {"600 K": 220000000000000.0, "900 K": 3.3e+16}, "fermi_level_below_the_valence_band_top_eV": {"300 K": [-0.07, -0.01, 0.08, 0.24], "600 K": [-0.22, -0.1, 0.03, 0.21], "900 K": [-0.41, -0.23, -0.05, 0.17]}, "conductivity_mass_in_electron_masses": {"300 K": [0.85, 0.88, 1.1, 1.5], "600 K": [1.1, 1.2, 1.2, 1.6], "900 K": [1.5, 1.5, 1.5, 1.8]}, "seebeck_mass_in_electron_masses": {"300 K": [0.79, 0.82, 1.1, 2.4], "600 K": [1.3, 1.3, 1.5, 2.4], "900 K": [1.8, 1.8, 1.9, 2.3]}, "highest_power_factor_over_relaxation_time_1e10_W_per_m_K2_s": {"300 K": 9.3, "600 K": 28, "900 K": 42}, "doping_at_that_power_factor_per_cm3": {"300 K": 1e+21, "600 K": 1e+21, "900 K": 1e+21}, "seebeck_coefficient_at_that_power_factor_microvolt_per_K": {"300 K": 69, "600 K": 126, "900 K": 165}, "with_a_coefficient_of_at_least_100_microvolt_per_K": {"highest_power_factor_over_relaxation_time_1e10_W_per_m_K2_s": {"300 K": 5.9}, "doping_at_that_power_factor_per_cm3": {"300 K": 2e+20}, "seebeck_coefficient_at_that_power_factor_microvolt_per_K": {"300 K": 101}}, "gap_of_these_bands_eV": 1.25}, "ground_state": {"method": "r²SCAN+rVV10", "program": "dft", "energy_above_hull_meV_per_atom": 0, "magnetic_order": "none"}, "notes_on_the_results": {"notes": ["The bands have a gap of 1.25 eV, against a gap of 1.32 eV without spin–orbit coupling.", "Within 0.3 eV of their top, the valence bands have maxima at the zone-boundary point k = (0, 0, 1.5) (one valley), at the zone-boundary point k = (0, 0, 1.5) (one valley, 0.10 eV lower) and at the zone-boundary point k = (0, 0.5, 1) (3 valleys, 0.28 eV lower). Here k is in the reciprocal axes of the conventional cell. Valleys with a barrier of under 15 meV between them count as one. Where two bands cross, the interpolation can make the crossing look like a valley.", "The sums count the calculated bands' states within 1.2 eV of the band edges, with BoltzTraP2's limit on the Fermi function's argument (fd._FD_XMAX) set to 60. For the second set, our script finds the mean squared velocity at each energy in bins of 0.005 meV, on up to eight randomly shifted k-meshes.", "BoltzTraP2 interpolated the bands from 121 k-points that symmetry leaves distinct, and misses further points near the edges by about 1 meV. As a check, the sums were repeated with those further points in the interpolation, with other random shifts. That changes the given tables of Seebeck coefficients and conductivities by 1% or less, with a coefficient's size taken as at least 86 μV/K and at most 500.", "At 900 K and light doping, the undoped crystal's own electrons and holes shrink the second set's values. Those values then hang on the gap.", "The undoped values hang on the gap, and the coefficient above all on the assumption that electrons and holes have the same relaxation time. At 600 and 900 K they hold only for a perfect crystal, since a real one's defects can outnumber so few carriers. At 300 K so few carriers cross the gap that they aren't given.", "The highest power factor is sought among the dopings of 10¹⁷ to 10²¹ per cm³ that give the coefficient the carriers' own sign, and leave the Fermi level within 0.5 eV of the gap. At 300, 600 and 900 K it is still rising at one of those limits. At 300 K its coefficient is under 100 μV/K in size, so the carriers' own conduction of heat would leave a poor thermoelectric."]}, "run_times": {"this_property": ["r²SCAN single point, 2 runs (8 atoms): 6 s (50 k-points) and 6 s (196 k-points) on 4 vCPUs (AMD EPYC).", "r²SCAN single point with band energies, 2 runs (8 atoms, 50 k-points): 4 s (bands at 12 k-points) and 7 s (bands at 48 k-points) on 4 vCPUs (AMD EPYC).", "r²SCAN+SOC single point with band energies, 3 runs (8 atoms, 50 k-points): from 8 s (bands at 28 k-points) to 18 s (bands at 76 k-points) on 16 vCPUs, summing to 42 s.", "BoltzTraP2, band interpolation and Boltzmann transport, 2 runs (8 atoms, 7 bands): 20 s (149 irreducible k-points) and 22 s (121 irreducible k-points) on 4 vCPUs (AMD EPYC).", "BoltzTraP2, band interpolation and search for valleys (8 atoms, 7 bands, 121 irreducible k-points): 2 s on 4 vCPUs (AMD EPYC).", "Together these used 16 vCPU-minutes."]}}